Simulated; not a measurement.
{"material": "amorphous In₉₂Mg₈ oxide", "family": "amorphous oxide semiconductors", "design": {"base": "In", "second": "Mg", "second_percent": 8, "third": null, "third_percent": 0, "fourth": null, "fourth_percent": 0}, "nominal_atomic_percent": {"In": 37.4, "Mg": 3.25, "O": 59.35}, "method": "One cell of this glass, which learned potentials quenched from the melt and DFT then relaxed. One cell's values scatter about the glass's. Springs kept the hot anions from pairing. So fast a quench leaves more disorder than a real glass has, and the composition may really crystallise or unmix. VASP then calculated the cells in r²SCAN+rVV10 at one k-point, without spin. A cell counts as relaxed if no force is over 0.15 eV/Å. A learned potential proposes how the ions follow a strain or a field, and directions in which it slides are pinned. That can leave one cell's modulus a fifth too high. The moduli are Voigt's averages, an upper bound. Neighbours are counted within 1.32 times the cation's usual distance to its three nearest anions, and their means are over the cations. The mean bond length averages each kind of bond's median. The formation energy is from the elements' crystals and molecules, whose runs had their own cutoff and k-meshes, with no correction. The electrons' responses are plain r²SCAN's. ε∞ is from our DFT code, by perturbation theory on a 3×3×3 mesh, with the cells as VASP had relaxed them. The ions' part of κ is VASP's, with Born charges from a finite field at one k-point. The spectrum is VASP's, of independent electrons on a 3×3×3 mesh, with the empty bands raised by HSE06's shift. Tauc's line is fitted where α is 30,000 to 200,000 per cm, and no gap is given where it ends well below the cells' lowest transitions. The index is at 633 nm, from our DFT code's ε∞, with that spectrum's dispersion.", "check_against_measurements": {"summary": "Against measurements on dense films and bulk glasses of oxides and oxynitrides, this method's mean error, and its root-mean-square error in a change, were: density 1% low and 5% (45 cases); Young's modulus 18% low and 21% (29 cases); index 1% high and 3% (34 cases); dielectric constant κ 3% low and 37% (76 cases); Tauc gap 13% low and 23% (31 cases, and 1 with no value). Over amorphous materials of all sorts, they were 1% high and 2% for 50 bond lengths, and 1% high and 13% for 53 coordination numbers. No formation energy or thermal conductivity was compared. Those cases had ε∞ from VASP's finite field at one k-point, so the index and κ with our DFT code's ε∞ haven't been compared with measurements.", "properties": {"density": {"bar": "met", "least_change_taken_as_resolved": "12%"}, "Young's modulus": {"bar": "missed, with an error in a change of 21% (23% among films), against a bar of 11% and 64% for predicting no change", "least_change_taken_as_resolved": "26%"}, "refractive index": {"bar": "missed, with an error in a change of 4.1% among films, against a bar of 3.5% and 19% for predicting no change", "least_change_taken_as_resolved": "7%"}, "dielectric constant κ": {"bar": "missed, with an error in a change of 37% (45% among films), against a bar of 15% and 90% for predicting no change", "least_change_taken_as_resolved": "57%"}, "mean bond length": {"bar": "missed, with an error in a change of 2.7% among films, against a bar of 2% and 22% for predicting no change", "least_change_taken_as_resolved": "4%"}, "mean coordination number": {"bar": "missed, with an error in a change of 13% (15% among films), against a bar of 10% and 69% for predicting no change", "least_change_taken_as_resolved": "17%"}}}, "atoms_in_the_cell": {"In": 38, "Mg": 3, "O": 60}, "density_g_per_cm3": 6.657, "youngs_modulus_gpa": 121.552, "mean_coordination": 5.61, "mean_bond_length_angstrom": 2.162, "formation_energy_ev_per_atom": -1.859, "static_dielectric_constant": 15.679, "refractive_index": 2.177, "bulk_modulus_gpa": 131.592, "shear_modulus_gpa": 45.151, "electronic_dielectric_constant": 4.426, "hse06_gap_between_levels_at_gamma_ev": 2.138, "failures": [], "structure_from_the_learned_potential": {"cubic_cell_side_angstrom": 11.054, "positions_angstrom": {"In": [[7.571, 6.57, 2.983], [9.551, 1.31, 6.762], [6.587, 5.798, 6.121], [2.268, 9.742, 1.698], [3.649, 1.338, 4.811], [8.385, 0.449, 3.711], [4.117, 5.379, 8.498], [1.131, 5.065, 10.535], [1.416, 7.896, 8.612], [6.542, 10.98, 6.97], [5.201, 0.713, 1.717], [2.15, 0.23, 7.723], [9.6, 4.037, 5.073], [3.281, 3.734, 2.719], [9.565, 6.289, 7.746], [10.348, 7.656, 0.012], [0.64, 0.859, 4.405], [1.245, 3.56, 7.146], [2.784, 2.114, 10.786], [4.529, 10.19, 9.796], [8.499, 4.96, 0.241], [10.362, 11.015, 1.101], [8.817, 8.882, 5.931], [6.754, 3.302, 3.465], [6.672, 7.552, 8.942], [4.041, 6.765, 3.441], [4.588, 2.375, 7.853], [9.856, 9.87, 8.839], [10.454, 8.882, 3.354], [5.44, 4.165, 0.288], [7.49, 1.285, 10.175], [7.491, 3.797, 8.389], [4.145, 7.02, 0.258], [0.155, 3.004, 1.915], [10.678, 2.085, 9.778], [5.602, 9.247, 4.01], [7.336, 9.058, 0.715], [1.595, 6.215, 5.66]], "Mg": [[4.082, 8.457, 7.029], [2.023, 9.08, 4.97], [0.777, 6.002, 2.87]], "O": [[6.547, 1.584, 8.372], [8.951, 7.711, 4.174], [5.16, 6.872, 7.479], [9.977, 10.5, 4.856], [1.936, 3.736, 1.016], [0.366, 9.115, 9.926], [7.019, 4.69, 1.754], [11.005, 6.376, 9.303], [5.508, 8.47, 10.591], [8.733, 10.045, 2.105], [8.41, 4.754, 6.775], [4.084, 3.562, 9.663], [4.443, 10.9, 3.4], [0.156, 9.125, 1.391], [2.647, 5.075, 7.059], [2.096, 10.922, 5.691], [0.113, 0.554, 8.177], [1.236, 3.327, 9.253], [8.635, 6.933, 1.12], [3.558, 0.957, 9.166], [3.485, 10.918, 0.563], [10.175, 3.713, 0.164], [7.037, 1.5, 2.48], [7.213, 3.305, 10.481], [8.441, 8.649, 10.0], [6.309, 8.264, 2.327], [10.281, 1.314, 2.762], [10.329, 8.311, 7.356], [5.895, 6.701, 4.376], [5.687, 4.178, 7.353], [0.519, 6.308, 1.009], [3.922, 8.457, 4.906], [8.565, 10.617, 7.36], [10.984, 5.164, 6.392], [4.393, 2.53, 1.16], [0.873, 7.546, 4.128], [4.303, 5.415, 1.716], [2.737, 2.183, 6.81], [5.51, 5.89, 10.132], [5.662, 9.481, 8.057], [10.698, 4.444, 3.32], [9.156, 2.511, 8.437], [9.338, 0.421, 10.395], [1.272, 10.154, 3.414], [4.926, 0.904, 6.324], [11.028, 2.42, 5.786], [7.766, 7.406, 7.049], [2.111, 2.106, 3.504], [8.355, 2.097, 5.1], [2.962, 9.443, 8.528], [6.292, 10.96, 0.076], [7.161, 10.124, 5.043], [3.294, 7.99, 1.88], [8.144, 5.71, 9.327], [4.781, 3.07, 4.036], [2.483, 5.421, 3.846], [2.697, 6.491, 9.816], [7.781, 4.867, 4.314], [2.126, 7.917, 6.668], [0.798, 1.313, 0.364]]}}, "structure_relaxed_by_dft": {"cubic_cell_side_angstrom": 11.041, "positions_angstrom": {"In": [[7.542, 6.558, 2.983], [9.536, 1.304, 6.75], [6.576, 5.789, 6.116], [2.247, 9.736, 1.676], [3.632, 1.345, 4.81], [8.368, 0.449, 3.702], [4.114, 5.37, 8.486], [1.135, 5.06, 10.521], [1.423, 7.889, 8.601], [6.539, 10.977, 6.961], [5.188, 0.704, 1.712], [2.153, 0.222, 7.712], [9.587, 4.033, 5.073], [3.282, 3.738, 2.713], [9.564, 6.284, 7.737], [10.325, 7.648, 0.004], [0.629, 0.854, 4.398], [1.243, 3.55, 7.134], [2.785, 2.109, 10.769], [4.541, 10.179, 9.778], [8.498, 4.952, 0.253], [10.349, 11.002, 1.103], [8.804, 8.877, 5.933], [6.745, 3.291, 3.481], [6.674, 7.538, 8.931], [4.026, 6.77, 3.428], [4.584, 2.371, 7.843], [9.86, 9.866, 8.833], [10.429, 8.863, 3.344], [5.441, 4.159, 0.289], [7.478, 1.279, 10.179], [7.49, 3.793, 8.387], [4.153, 7.017, 0.255], [0.176, 2.993, 1.926], [10.665, 2.084, 9.771], [5.589, 9.258, 4.008], [7.332, 9.032, 0.719], [1.6, 6.206, 5.65]], "Mg": [[4.085, 8.449, 7.011], [2.016, 9.073, 4.956], [0.764, 5.993, 2.866]], "O": [[6.544, 1.579, 8.369], [8.918, 7.708, 4.171], [5.157, 6.864, 7.466], [9.96, 10.49, 4.857], [1.942, 3.741, 1.008], [0.387, 9.11, 9.922], [7.015, 4.678, 1.764], [11.002, 6.367, 9.292], [5.517, 8.458, 10.579], [8.713, 10.035, 2.102], [8.405, 4.747, 6.77], [4.082, 3.555, 9.658], [4.423, 10.9, 3.403], [0.144, 9.106, 1.383], [2.657, 5.058, 7.037], [2.089, 10.909, 5.679], [0.113, 0.556, 8.164], [1.24, 3.32, 9.242], [8.608, 6.938, 1.128], [3.562, 0.955, 9.152], [3.485, 10.904, 0.552], [10.17, 3.696, 0.172], [7.015, 1.495, 2.48], [7.217, 3.298, 10.479], [8.448, 8.639, 9.986], [6.278, 8.259, 2.326], [10.25, 1.317, 2.759], [10.325, 8.307, 7.349], [5.873, 6.678, 4.373], [5.682, 4.171, 7.346], [0.493, 6.291, 1.009], [3.914, 8.449, 4.892], [8.553, 10.603, 7.363], [10.976, 5.161, 6.387], [4.391, 2.526, 1.16], [0.862, 7.539, 4.123], [4.305, 5.415, 1.712], [2.734, 2.18, 6.792], [5.515, 5.88, 10.112], [5.671, 9.465, 8.045], [10.681, 4.436, 3.321], [9.159, 2.516, 8.417], [9.331, 0.422, 10.382], [1.262, 10.147, 3.4], [4.912, 0.89, 6.316], [11.008, 2.42, 5.768], [7.761, 7.396, 7.038], [2.086, 2.119, 3.488], [8.318, 2.091, 5.1], [2.975, 9.426, 8.515], [6.285, 10.937, 0.076], [7.154, 10.122, 5.039], [3.272, 7.984, 1.864], [8.15, 5.708, 9.324], [4.766, 3.064, 4.041], [2.475, 5.415, 3.837], [2.698, 6.483, 9.806], [7.777, 4.863, 4.312], [2.129, 7.909, 6.655], [0.809, 1.303, 0.368]]}}, "run_times": ["r²SCAN response to a field in our DFT code, 4 runs (101 to 103 atoms): 27 to 33 s each on one H100."]}